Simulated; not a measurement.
{"formula": "LaNb7O12", "space_group": "P2_1/c", "property": "effective masses", "method": {"name": "r²SCAN without spin–orbit coupling or phonons, as the bare bands' conductivity masses, averaged over each edge's carriers at 300 K", "program": "The DFT code and BoltzTraP2 26.3.1"}, "notes": ["A carrier's mass is the harmonic mean over directions.", "The distance to the next band is the least at one k-point, among the states within 0.1 eV of the edge.", "A density-of-states mass gives the effective density of states at 300 K, and can lie under the conductivity mass where a band isn't parabolic."], "caution": "Some of these results are doubtful; see the notes after them.", "values": {"electron_mass_mₑ": 3.0, "electron_masses_by_direction_mₑ": {"at 15° from [10−1]": 1.7, "along b": 4.0, "at 17° from [101]": 5.7}, "electron_density_of_states_mass_mₑ": 3.8, "effective_density_of_conduction_states_at_300_K_per_cm3": 1.9e+20, "conduction_bottom_at": "Γ", "distance_to_the_next_conduction_band_eV": 0.0, "hole_mass_mₑ": 2.6, "hole_masses_by_direction_mₑ": {"at 10° from c": 1.6, "along b": 2.8, "at 10° from the normal to the bc plane": 5.9}, "hole_density_of_states_mass_mₑ": 2.2, "effective_density_of_valence_states_at_300_K_per_cm3": 8.2e+19, "valence_top_at": "Γ", "distance_to_the_next_valence_band_eV": 0.12}, "structure": {"cell": {"a": 10.797, "b": 9.226, "c": 10.341, "beta": 104.35}, "sites": [["La", "4e", 0.3335, 0.017, 0.0508], ["Nb", "4e", -0.0001, 0.1146, 0.8398], ["Nb", "4e", 0.1489, 0.6273, 0.9613], ["Nb", "4e", 0.1553, 0.1254, 0.6176], ["Nb", "4e", 0.2799, 0.1159, 0.4075], ["Nb", "4e", 0.2824, 0.6235, 0.2324], ["Nb", "4e", 0.4118, 0.6343, 0.0319], ["Nb", "4e", 0.419, 0.1192, 0.6846], ["O", "2a", 0, 0, 0], ["O", "2c", 0, 0, 0.5], ["O", "4e", 0.0043, 0.2323, 0.6839], ["O", "4e", 0.1363, 0.741, 0.621], ["O", "4e", 0.1388, 0.5056, 0.7839], ["O", "4e", 0.1508, 0.0089, 0.7937], ["O", "4e", 0.1508, 0.236, 0.9541], ["O", "4e", 0.2809, 0.7291, 0.4208], ["O", "4e", 0.2912, 0.2313, 0.2206], ["O", "4e", 0.4139, 0.7304, 0.6873], ["O", "4e", 0.4238, 0.2491, 0.0186], ["O", "4e", 0.4292, 0.502, 0.3562], ["O", "4e", 0.4309, 0.5007, 0.8621]], "relaxed_in": "r²SCAN", "starting_structure": "a calculated one from the Materials Project"}, "ground_state": {"method": "r²SCAN", "program": "dft", "energy_above_hull_meV_per_atom": 0, "magnetic_order": "none"}, "notes_on_the_results": {"notes": ["The gap of these bands, 0.61 eV, is well under HSE06's with spin–orbit coupling, 1.21, so their edges may be other states than the real ones, or have other shapes.", "The remaining notes are on the crystal's structure and ground state.", "At its size, the gap in r²SCAN is typically 20 to 40% too narrow, by our tests, and can be under half the real one."], "on_the_method": {"known_error": "These bands' gap is far from HSE06's, which our tests don't cover, and a light band's mass can then be off by a factor of two or more."}}, "run_times": {"this_property": ["r²SCAN single point with band energies, 7 runs (80 atoms, 24 k-points): from 29 s (bands at 1 k-point) to 6.5 min (bands at 320 k-points) on 16 vCPUs (AMD EPYC), summing to 21 min.", "BoltzTraP2, band interpolation and Boltzmann transport (80 atoms, 13 bands, 397 irreducible k-points): 13 s on 4 vCPUs (AMD EPYC).", "Together these used 5.6 vCPU-hours."]}}